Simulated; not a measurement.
{"material": "amorphous As₂₂Te₆₆Se₁₂", "family": "selector and phase-change alloys", "design": {"base": "Te", "second": "As", "second_percent": 22, "third": "Se", "third_percent": 12, "fourth": null, "fourth_percent": 0}, "nominal_atomic_percent": {"As": 22.0, "Se": 12.0, "Te": 66.0}, "method": "One cell of this glass, which learned potentials quenched from the melt and DFT then relaxed. One cell's values scatter about the glass's. The melts were cooled under a load, which was chosen to bring six trial glasses near their measured densities. So fast a quench leaves more disorder than a real glass has, and the composition may really crystallise or unmix. VASP then calculated the cells in r²SCAN+rVV10 at one k-point, without spin. A learned potential proposes how the ions follow a strain or a field, and directions in which it slides are pinned. That can leave one cell's modulus a fifth too high. The moduli are Voigt's averages, an upper bound. Neighbours are counted within 0.4 Å of the sum of their covalent radii but not across four-membered rings, and their means are over the atoms. The mean bond length averages each kind of bond's median. The formation energy is from the elements' crystals and molecules, with no correction. The electrons' responses are plain r²SCAN's. The spectrum is of independent electrons on a finer mesh, with the empty bands raised by HSE06's shift. Tauc's line is fitted where α is 100,000 to 400,000 per cm. The index is at 1550 nm, from that spectrum alone. The index leaves out the defects' absorption, below the Tauc gap or under 0.25 eV in r²SCAN. A nearly gapless cell's index can be a fifth from the others'.", "check_against_measurements": {"summary": "Against measurements on chalcogenide films and glasses, this method's mean error, and its root-mean-square error in a change, were: density 3% low and 4% (32 cases, and 1 with no value); Young's modulus 14% low and 20% (32 cases); index 7% high and 11% (18 cases); dielectric constant κ 4% high and 24% (8 cases, and 2 with no value); Tauc gap 22% low and 29% (27 cases). Over amorphous materials of all sorts, they were 1% high and 2% for 50 bond lengths, and 1% high and 13% for 53 coordination numbers. Between like materials the Tauc gap did no better than predicting no change. There were too few cases to judge dielectric constant κ. No formation energy or thermal conductivity was compared.", "properties": {"density": {"bar": "met", "least_change_taken_as_resolved": "10%"}, "Young's modulus": {"bar": "missed, with an error in a change of 20%, against a bar of 13% and 44% for predicting no change", "least_change_taken_as_resolved": "22%"}, "refractive index": {"bar": "missed, with an error in a change of 11%, against a bar of 3.5% and 22% for predicting no change", "least_change_taken_as_resolved": "13%"}, "mean bond length": {"bar": "missed, with an error in a change of 2.7% among films, against a bar of 2% and 22% for predicting no change", "least_change_taken_as_resolved": "4%"}, "mean coordination number": {"bar": "missed, with an error in a change of 13% (15% among films), against a bar of 10% and 69% for predicting no change", "least_change_taken_as_resolved": "17%"}}, "failed": {"Tauc gap, between like materials": "an error in a change of 29%, against a bar of 9% and 24% for predicting no change"}}, "atoms_in_the_cell": {"As": 22, "Se": 12, "Te": 66}, "density_g_per_cm3": 5.406, "youngs_modulus_gpa": 18.638, "mean_coordination": 2.34, "mean_bond_length_angstrom": 2.69, "formation_energy_ev_per_atom": 0.104, "bulk_modulus_gpa": 16.04, "shear_modulus_gpa": 7.134, "failures": [], "structure_from_the_learned_potential": {"cubic_cell_side_angstrom": 14.878, "positions_angstrom": {"As": [[9.828, 12.05, 11.806], [11.022, 7.843, 1.924], [1.175, 12.482, 9.301], [1.426, 4.728, 13.049], [6.552, 0.552, 3.013], [4.674, 0.501, 5.887], [1.12, 2.289, 10.222], [8.826, 3.414, 4.819], [12.861, 10.257, 12.353], [0.424, 10.754, 12.25], [8.011, 13.545, 8.688], [3.113, 10.167, 5.228], [13.186, 7.32, 10.399], [4.299, 8.115, 12.993], [12.011, 14.351, 1.251], [4.085, 12.004, 2.21], [10.481, 4.806, 10.467], [11.983, 5.171, 4.066], [0.781, 7.347, 7.44], [0.604, 5.623, 4.421], [2.486, 0.864, 7.089], [1.221, 9.398, 8.8]], "Se": [[3.16, 14.762, 4.104], [1.571, 13.455, 7.174], [10.295, 5.5, 2.357], [2.507, 10.333, 2.84], [6.885, 4.884, 5.535], [3.503, 9.719, 8.302], [9.36, 14.095, 10.626], [12.822, 9.706, 9.979], [2.147, 2.484, 12.396], [3.196, 1.498, 9.306], [12.186, 12.555, 11.946], [10.908, 7.017, 11.257]], "Te": [[3.49, 11.832, 10.461], [13.9, 5.602, 2.355], [11.604, 8.364, 4.465], [7.915, 2.774, 12.221], [7.883, 5.971, 14.775], [13.024, 11.13, 3.437], [7.64, 6.208, 11.745], [5.563, 10.67, 0.422], [13.054, 3.722, 7.434], [6.368, 2.437, 9.075], [9.981, 5.574, 7.954], [6.688, 8.783, 11.993], [2.639, 6.664, 3.134], [4.936, 4.756, 0.392], [0.534, 9.042, 5.365], [14.515, 13.494, 2.788], [0.912, 7.463, 14.736], [8.993, 1.887, 8.446], [10.953, 12.403, 7.215], [1.313, 8.455, 11.298], [7.119, 11.185, 9.473], [1.17, 13.389, 0.366], [13.527, 4.234, 13.486], [10.264, 14.052, 3.223], [9.596, 3.872, 14.134], [13.882, 1.187, 13.617], [8.999, 7.259, 4.988], [5.336, 12.948, 6.671], [4.147, 1.192, 2.062], [7.453, 13.527, 1.46], [4.289, 5.51, 12.409], [12.989, 7.125, 7.657], [1.242, 5.064, 9.674], [4.929, 7.885, 0.672], [13.261, 7.15, 13.651], [8.662, 9.026, 2.068], [14.124, 1.115, 7.397], [7.351, 6.029, 8.799], [13.721, 11.043, 6.33], [8.309, 1.097, 5.898], [1.168, 3.051, 4.397], [0.393, 14.316, 11.056], [5.248, 3.671, 3.945], [9.757, 10.278, 9.773], [2.993, 13.786, 12.558], [11.855, 2.498, 4.201], [11.356, 1.214, 12.56], [12.887, 1.99, 1.626], [5.713, 11.412, 4.296], [9.513, 10.883, 0.163], [12.872, 14.467, 9.34], [9.791, 14.747, 14.448], [5.855, 1.71, 13.811], [5.885, 13.804, 13.902], [3.822, 6.002, 9.564], [3.276, 3.746, 6.01], [7.948, 2.699, 2.386], [2.158, 3.969, 0.641], [9.125, 11.395, 5.297], [12.986, 3.874, 10.321], [0.953, 10.447, 14.811], [11.98, 14.43, 5.463], [8.105, 9.244, 6.755], [5.699, 14.554, 9.539], [3.972, 7.641, 5.343], [12.228, 10.811, 0.585]]}}, "structure_relaxed_by_dft": {"cubic_cell_side_angstrom": 15.013, "positions_angstrom": {"As": [[9.92, 12.175, 11.919], [10.965, 7.887, 2.029], [1.227, 12.572, 9.756], [1.456, 4.85, 12.976], [6.562, 0.489, 2.87], [4.63, 0.227, 5.84], [1.168, 2.318, 10.067], [8.653, 3.451, 4.793], [12.951, 10.256, 12.372], [0.386, 10.854, 12.359], [8.127, 13.84, 9.006], [3.008, 10.092, 5.733], [13.234, 7.352, 10.282], [4.265, 8.038, 13.221], [12.469, 14.621, 1.36], [4.001, 11.97, 2.169], [10.659, 4.773, 10.306], [11.901, 5.179, 4.27], [0.648, 7.546, 7.498], [0.523, 5.484, 4.68], [2.551, 0.654, 7.216], [0.958, 9.635, 8.855]], "Se": [[3.086, 14.779, 3.998], [1.715, 13.361, 7.551], [10.154, 5.605, 2.64], [2.465, 10.388, 2.854], [6.779, 4.855, 5.57], [3.285, 9.817, 8.263], [9.68, 14.319, 10.808], [12.896, 9.751, 10.005], [2.019, 2.588, 12.313], [3.298, 1.374, 9.385], [12.313, 12.569, 12.104], [11.0, 6.974, 11.175]], "Te": [[3.501, 12.241, 11.115], [13.892, 5.687, 2.633], [11.623, 8.499, 4.53], [8.624, 3.016, 12.243], [8.087, 6.063, 14.865], [13.034, 11.081, 3.254], [7.695, 6.232, 11.776], [5.577, 10.669, 0.411], [13.068, 3.295, 7.281], [6.766, 2.6, 9.386], [10.049, 5.701, 7.842], [6.559, 8.745, 12.036], [2.407, 6.786, 3.348], [4.532, 4.639, 0.575], [0.479, 9.265, 5.404], [14.767, 13.323, 2.887], [1.142, 7.55, 14.871], [9.174, 1.873, 8.325], [10.949, 12.709, 7.339], [1.395, 8.687, 11.302], [7.141, 11.527, 9.866], [1.293, 13.537, 0.393], [13.595, 4.546, 13.296], [10.355, 14.012, 3.18], [9.87, 3.981, 14.558], [14.297, 0.635, 14.324], [8.975, 7.627, 5.149], [5.092, 12.719, 6.415], [4.145, 1.144, 2.071], [7.396, 13.738, 1.087], [4.288, 5.42, 12.652], [13.019, 7.198, 7.629], [1.51, 4.925, 9.097], [4.928, 7.932, 0.762], [13.496, 7.173, 14.088], [8.684, 9.209, 2.164], [14.283, 0.823, 7.459], [7.455, 5.947, 8.821], [13.838, 11.374, 6.22], [8.276, 1.051, 5.853], [1.191, 2.942, 4.352], [0.368, 14.576, 11.241], [5.065, 3.737, 3.995], [9.766, 10.512, 9.826], [2.938, 14.307, 12.862], [11.652, 2.512, 4.201], [11.954, 1.267, 12.86], [13.356, 2.045, 1.964], [6.099, 11.907, 3.98], [9.66, 10.956, 0.162], [12.962, 14.465, 9.487], [10.315, 0.337, 14.893], [6.34, 1.999, 13.612], [6.666, 14.325, 13.386], [3.82, 6.211, 9.793], [3.201, 3.586, 6.142], [7.726, 2.828, 2.34], [1.82, 4.016, 0.486], [9.092, 11.717, 5.357], [13.172, 3.868, 10.194], [1.085, 10.404, 14.907], [12.14, 14.343, 5.311], [8.124, 9.586, 6.899], [5.944, 14.89, 10.0], [4.016, 7.636, 5.386], [12.396, 10.613, 0.502]]}}, "run_times": ["melt and quench on a learned NEP in LAMMPS, and an anneal on PET-MAD-S 1.6, 6 runs (100 atoms): 614 to 1,063 s each on 4 vCPUs (AMD EPYC, Intel Xeon).", "r²SCAN+rVV10 relaxation in VASP, 6 runs (100 atoms): 1,153 to 2,859 s each on 16 vCPUs (AMD EPYC, Intel Xeon).", "r²SCAN response to a field in VASP, with no result, 3 runs: 90 to 26,843 s each on 16 vCPUs (AMD EPYC).", "r²SCAN+rVV10 elastic constants in VASP, 6 runs (100 atoms): 950 to 1,556 s each on 16 vCPUs (Intel Xeon).", "HSE06 levels in VASP, 4 runs (100 atoms): 170 to 393 s each on 16 vCPUs (AMD EPYC, Intel Xeon).", "r²SCAN optical spectrum in VASP, 4 runs (100 atoms): 504 to 924 s each on 16 vCPUs (AMD EPYC, Intel Xeon).", "r²SCAN response to a field in VASP (100 atoms): 2,109 s on 16 vCPUs (Intel Xeon).", "r²SCAN+rVV10 force constants in VASP (100 atoms): 930 s on 16 vCPUs (AMD EPYC)."]}